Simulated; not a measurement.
{"formula": "Ag5IO6", "space_group": "R-3c", "property": "band gap under pressure", "method": {"name": "r²SCAN, from cells of slightly less and more volume with the shape and atoms relaxed, at 0 K", "program": "dft", "known_error": "In our tests of r²SCAN on nine mostly stiff crystals without moments, the gap's dE/d ln V was on average 1.0 eV from the measured one and its dE/dP 7 meV per GPa, though a soft crystal's error per GPa can be many times that."}, "notes": ["The slopes leave out spin–orbit coupling, which can change them."], "caution": "Some of these results are doubtful; see the notes after them.", "structure": {"cell": {"a": 5.9, "c": 32.557}, "sites": [["Ag", "12c", 0, 0, 0.1486], ["Ag", "18e", 0.2962, 0, 0.25], ["I", "6b", 0, 0, 0], ["O", "36f", 0.051, 0.2873, 0.4666]], "relaxed_in": "r²SCAN", "starting_structure": "a measured one from the Crystallography Open Database"}, "values": {"gap_slope_with_pressure_meV_per_GPa": 3.9, "gap_slope_with_log_volume_eV": -0.39, "least_direct_gap_slope_with_log_volume_eV": -0.6, "hydrostatic_bulk_modulus_GPa": 100.0}, "ground_state": {"method": "r²SCAN", "program": "dft", "energy_above_hull_meV_per_atom": 0, "band_gap_eV": 0.31, "band_gap_with_spin_orbit_eV": 0.31, "magnetic_order": "none"}, "notes_on_the_results": {"notes": ["With 1% less and more volume (steps of 0.01 in ln V), and the shape and atoms relaxed, the pressure changes by +1.03 and −0.97 GPa, which is a bulk modulus of 100 GPa. Each 1% of volume changes a by 0.45% and c by 0.10%.", "The r²SCAN gap changes by +4 meV when squeezed and by −4 meV when stretched, so dE/d ln V is −0.39 eV and dE/dP is 3.9 meV per GPa.", "The least direct gap changes by +6 meV when squeezed and by −6 meV when stretched, so its dE/d ln V is −0.60 eV and its dE/dP is 6.0 meV per GPa.", "A slope of under 1 eV in the volume is within the method's error, so even its sign is unsure.", "The remaining notes are on the crystal's structure and ground state.", "The ground state's band edges weren't searched for again with spin–orbit coupling, so its gap with that may be too wide.", "In r²SCAN, a gap as narrow as this crystal's is often half the real one, or less."]}, "run_times": {"this_property": ["r²SCAN relaxation in a fixed cell, 5 runs (24 atoms, 196 k-points): from 12 s (1 step) to 29 s (4 steps) on 16 vCPUs, summing to 89 s.", "r²SCAN single point with band energies, 3 runs (24 atoms, 81 k-points, bands at 21 k-points): 8 to 9 s each on 16 vCPUs (AMD EPYC), summing to 26 s.", "Together these used 31 vCPU-minutes."]}}